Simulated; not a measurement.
{"material": "ZrO2 with Nd on 6.25% of the cation sites and compensating vacancies on 1.56% of the O sites, as a (001) film at -2% biaxial strain", "wanted": "its permittivity, stiffness and piezoelectric constants", "series": ["ZrO2 with 2 X on cation sites and 1 anion vacancy, in a cell of 32 formula units, as a (001) film at -2% strain: the element X changes", "Fluorite oxides with 2 Nd on cation sites and 1 anion vacancy, in a cell of 32 formula units, as a (001) film at -2% strain: the host changes", "ZrO2 with 2 Nd on cation sites and 1 anion vacancy, in a cell of 32 formula units, as a (001) film: the strain changes"], "method": "Plane-wave PAW DFT in our DFT code, at 0 K, in a neutral periodic cell of 32 formula units, Zr30Nd2O63, with a smooth cutoff centred at 570 eV (510 in HSE06). Structures were searched with the learned potential PET-MAD, and relaxed on the forces of r²SCAN+rVV10. The cations are in one fixed quasi-random arrangement. Vacancies and guest anions are on the lowest sites that a search of each stress-free phase found. The search for the tetragonal phase leans against forms in which Hf and Zr lose their eighth bond, so such a form can lie lower. The film is a bulk cell with no surfaces, whose plane is held at this strain from the same composition's stress-free polar phase (positive is tensile). It can stretch and shear out of that plane. The other phases are clamped to that plane, each in the lowest of the orientations that fit it best. One that wasn't found may last in an orientation that fits less well. The 4f shell of Nd is held in the core. Values in r²SCAN, PBEsol and LDA are each relaxed again in that functional, on its own lattice. Gaps are between the last filled and the first empty level on four k-points that include Γ, after a search for lower electronic states, and HSE06's are on the r²SCAN+rVV10 structures. Optical permittivities and Born charges are by perturbation theory, on k-points that our DFT code refines. The ions' harmonic response, the stiffness and the Berry phases are by finite differences on the k-point (¼, ¼, ¼).", "definitions": "Permittivities are relative and at fixed strain, stiffnesses are at fixed field, and piezoelectric constants are the proper ones. All are those of one domain, with no part from moving walls, hopping defects or a change of phase. Axes 1, 2 and 3 are x, y and z, which lie along or near each cell's a, b and c. In the polar phase a is the long axis, and c points along the polarisation as counted from the fluorite structure. The tetragonal phase has a cell like the fluorite's, and its fourfold axis is that of its largest shift, which is usually a. d33f is along the normal of the film, with the plane across it clamped. A mean is a third of the trace. Stiffnesses are the slopes of the stress in the strained state, and C13 is that of σ3. The effective polar frequency is that at which one vibration with all the Born charges' strength would give the ions' part of the permittivity. The shifts are means along axis 3, for a field or a strain along it, and linearity is tested only there. Coordinations are Hoppe's effective ones.", "known_errors": ["Mean errors of r²SCAN+rVV10 against measurements at room temperature, with marks that were set beforehand: monoclinic and polar fluorites' static permittivity, 17% on 4 values (mark 25%); bulk yttria-stabilised zirconia's static permittivity, 21% on 4 values (mark 20%) and 44% on 1 change with doping, which misses; doped tetragonal and cubic films' static permittivity, 41% on 6 values (mark 25%), which misses; yttria-stabilised zirconia's optical permittivity, 9% on 1 value (mark 10%).", "For HfO2 and its alloys alone, the sizes were off by these amounts: static permittivity −31 to +145% (8 values).", "For ZrO2 and its alloys alone, the sizes were off by these amounts: static permittivity −11 to +27% (6 values); optical permittivity +9% (1 value).", "Laboratories differ by up to about half on these permittivities. Stiffnesses, piezoelectric constants, strained films and uncompensated vacancies weren't checked against measurements.", "Against denser k-meshes, in one or two doped cells, the semilocal permittivities, stiffnesses and e33 moved by 0.2% at most, and the shears' e by under 2%, but the one k-point splits tetragonal HfO2's two equal principal values by up to 6%.", "In 16 polar cells VASP, along our DFT code's patterns of shifts, differed on average by 2.9% in the ions' part of ε33, 3.7% in e33 and 0.6% in C33.", "In 3 doped hafnias, the standard deviation between two or three quasi-random arrangements was 0 to 2% in the monoclinic phase's mean static permittivity, 1 to 5% in the polar one's, 18 to 39% in the tetragonal one's and 7 to 43% in e33.", "In 5 doped zirconias, the standard deviation between two or three quasi-random arrangements was 0 to 1% in the monoclinic phase's mean static permittivity, 1 to 10% in the polar one's, 2 to 7% in the tetragonal one's and 3 to 32% in e33."], "phases": {"polar orthorhombic (Pca2₁)": {"mean_static_permittivity": {"r²SCAN+rVV10": 25.0, "r²SCAN": 25.3, "PBEsol": 26.0, "LDA": 25.0}, "static_permittivity_normal_to_the_film": {"r²SCAN+rVV10": 29.9, "r²SCAN": 29.5, "PBEsol": 29.9, "LDA": 29.6}, "static_permittivity_11_22_33": {"r²SCAN+rVV10": [20.5, 24.5, 29.9], "r²SCAN": [21.0, 25.3, 29.5], "PBEsol": [21.5, 26.5, 29.9], "LDA": [20.3, 25.2, 29.6]}, "mean_optical_permittivity": {"r²SCAN+rVV10": 5.02, "r²SCAN": 4.99, "PBEsol": 5.47, "LDA": 5.45}, "e33_C_per_m2": {"r²SCAN+rVV10": -1.26, "r²SCAN": -0.95, "PBEsol": -1.13, "LDA": -1.52}, "e31_C_per_m2": {"r²SCAN+rVV10": -0.89, "r²SCAN": -0.9, "PBEsol": -0.61, "LDA": -0.31}, "e32_C_per_m2": {"r²SCAN+rVV10": -2.3, "r²SCAN": -2.04, "PBEsol": -1.96, "LDA": -2.02}, "e15_C_per_m2": {"r²SCAN+rVV10": -0.03, "r²SCAN": -0.07, "PBEsol": -0.03, "LDA": 0.04}, "e24_C_per_m2": {"r²SCAN+rVV10": 0.84, "r²SCAN": 0.84, "PBEsol": 0.89, "LDA": 0.94}, "d33f_pm_per_V": {"r²SCAN+rVV10": -3.53, "r²SCAN": -2.6, "PBEsol": -3.17, "LDA": -4.08}, "C11_C22_C33_GPa": {"r²SCAN+rVV10": [405, 355, 383], "r²SCAN": [395, 363, 388], "PBEsol": [393, 352, 376], "LDA": [418, 368, 391]}, "C23_C13_C12_GPa": {"r²SCAN+rVV10": [135, 132, 178], "r²SCAN": [137, 127, 173], "PBEsol": [135, 133, 178], "LDA": [142, 149, 195]}, "C44_C55_C66_GPa": {"r²SCAN+rVV10": [83, 85, 125], "r²SCAN": [83, 82, 121], "PBEsol": [78, 80, 118], "LDA": [82, 86, 125]}, "gap_eV": {"r²SCAN+rVV10": 3.81, "r²SCAN": 3.84, "PBEsol": 3.35, "LDA": 3.33, "HSE06": 4.88}, "lattice_constants_A": {"r²SCAN+rVV10": [5.189, 4.982, 5.192], "r²SCAN": [5.205, 4.994, 5.205], "PBEsol": [5.173, 4.972, 5.182], "LDA": [5.129, 4.938, 5.145]}, "what_explains_them_in_r²SCAN+rVV10": {"angles_deg": [89.7, 90.0, 90.0], "volume_per_cation_site_A3": 33.55, "density_g_per_cm3": 6.237, "by_element": {"Nd": {"coordination": 6.5, "bond_A": 2.339, "bader_charge_e": 2.2, "mean_born_charge_e": 4.21, "shift_against_O_pm_per_MV_per_cm": 1.56, "shift_against_O_pm_per_percent_of_strain": -2.06}, "Zr": {"coordination": 6.7, "bond_A": 2.129, "bader_charge_e": 2.68, "mean_born_charge_e": 5.35, "shift_against_O_pm_per_MV_per_cm": 1.04, "shift_against_O_pm_per_percent_of_strain": -0.97}, "O": {"coordination": 3.3, "bond_A": 2.133, "bader_charge_e": -1.35, "mean_born_charge_e": -2.68}}, "mean_stress_in_the_plane_GPa": -9.0, "anions'_mean_polar_shift_A": 0.291, "vacancies'_and_guest_anions'_sites": [{"what": "anion vacancy", "bonded_sites": ["Nd", "Zr", "Zr"], "nearest_dopant_A": 2.0}], "effective_polar_frequency_per_cm": 305, "ions'_part_of_the_permittivity_33": {"linear": 24.9, "between fields of ±1 MV/cm": 25.2}, "with_the_ions_clamped": {"e33_C_per_m2": 0.64, "C33_GPa": 427}, "ions'_part_of_e33_C_per_m2": {"linear": -1.91, "between strains of ±0.5%": -1.91}}}, "tetragonal (P4₂/nmc)": {"orientation": "It has its fourfold axis along the film's normal.", "mean_static_permittivity": {"r²SCAN+rVV10": 38.6, "r²SCAN": 44.1, "PBEsol": 40.1}, "static_permittivity_normal_to_the_film": {"r²SCAN+rVV10": 22.2, "r²SCAN": 21.5, "PBEsol": 24.9}, "static_permittivity's_principal_values": {"r²SCAN+rVV10": [22.2, 45.7, 47.8], "r²SCAN": [21.5, 51.0, 59.8], "PBEsol": [24.9, 45.6, 49.7]}, "mean_optical_permittivity": {"r²SCAN+rVV10": 5.06, "r²SCAN": 5.02, "PBEsol": 5.53}, "gap_eV": {"r²SCAN+rVV10": 4.41, "r²SCAN": 4.4, "PBEsol": 3.91, "HSE06": 5.55}, "lattice_constants_A": {"r²SCAN+rVV10": [5.189, 4.982, 5.216], "r²SCAN": [5.205, 4.994, 5.242], "PBEsol": [5.173, 4.972, 5.188]}, "share_of_Hf_and_Zr_with_eight_bonds_of_those_that_vacancies_allow": {"r²SCAN+rVV10": 0.88, "r²SCAN": 0.88, "PBEsol": 0.91}, "no_value": {"LDA": "The relaxation turned it, to have its fourfold axis in the film's plane."}, "what_explains_them_in_r²SCAN+rVV10": {"angles_deg": [90.1, 90.4, 90.0], "volume_per_cation_site_A3": 33.71, "density_g_per_cm3": 6.209, "by_element": {"Nd": {"coordination": 7.8, "bond_A": 2.386, "bader_charge_e": 2.22, "mean_born_charge_e": 4.16, "shift_against_O_pm_per_MV_per_cm": 0.58}, "Zr": {"coordination": 6.7, "bond_A": 2.149, "bader_charge_e": 2.69, "mean_born_charge_e": 5.43, "shift_against_O_pm_per_MV_per_cm": 0.67}, "O": {"coordination": 3.4, "bond_A": 2.159, "bader_charge_e": -1.35, "mean_born_charge_e": -2.72}}, "mean_stress_in_the_plane_GPa": -3.6, "anions'_mean_tetragonal_shift_along_a_b_c_A": [0.09, 0.0, 0.22], "vacancies'_and_guest_anions'_sites": [{"what": "anion vacancy", "bonded_sites": ["Zr", "Zr", "Zr", "Zr"], "nearest_dopant_A": 4.1}], "effective_polar_frequency_per_cm": 235, "ions'_part_of_the_permittivity_33": {"linear": 17.4, "between fields of ±1 MV/cm": 17.4}}}, "monoclinic (P2₁/c)": {"orientation": "It has its long axis (when stress-free) along the film's normal and its twofold axis in the film's plane.", "mean_static_permittivity": {"r²SCAN+rVV10": 19.4, "r²SCAN": 19.7, "PBEsol": 20.1, "LDA": 19.0}, "static_permittivity_normal_to_the_film": {"r²SCAN+rVV10": 16.8, "r²SCAN": 16.9, "PBEsol": 17.1, "LDA": 16.3}, "static_permittivity's_principal_values": {"r²SCAN+rVV10": [16.6, 20.2, 21.3], "r²SCAN": [16.7, 20.7, 21.7], "PBEsol": [16.9, 20.9, 22.3], "LDA": [16.2, 19.6, 21.2]}, "mean_optical_permittivity": {"r²SCAN+rVV10": 4.89, "r²SCAN": 4.85, "PBEsol": 5.3, "LDA": 5.3}, "gap_eV": {"r²SCAN+rVV10": 3.97, "r²SCAN": 4.0, "PBEsol": 3.49, "LDA": 3.46, "HSE06": 5.02}, "lattice_constants_A": {"r²SCAN+rVV10": [5.189, 4.982, 5.369], "r²SCAN": [5.205, 4.994, 5.41], "PBEsol": [5.173, 4.972, 5.382], "LDA": [5.129, 4.938, 5.326]}, "what_explains_them_in_r²SCAN+rVV10": {"angles_deg": [97.4, 90.1, 90.0], "volume_per_cation_site_A3": 34.41, "density_g_per_cm3": 6.082, "by_element": {"Nd": {"coordination": 6.1, "bond_A": 2.309, "bader_charge_e": 2.19, "mean_born_charge_e": 4.2, "shift_against_O_pm_per_MV_per_cm": 0.64}, "Zr": {"coordination": 6.6, "bond_A": 2.124, "bader_charge_e": 2.67, "mean_born_charge_e": 5.29, "shift_against_O_pm_per_MV_per_cm": 0.49}, "O": {"coordination": 3.3, "bond_A": 2.128, "bader_charge_e": -1.34, "mean_born_charge_e": -2.65}}, "mean_stress_in_the_plane_GPa": -9.0, "vacancies'_and_guest_anions'_sites": [{"what": "anion vacancy", "bonded_sites": ["Nd", "Zr", "Zr"], "nearest_dopant_A": 2.0}], "effective_polar_frequency_per_cm": 354, "ions'_part_of_the_permittivity_33": {"linear": 12.1, "between fields of ±1 MV/cm": 12.1}}}}, "changes": {"from": "ZrO2 with Nd on 6.25% of the cation sites and compensating vacancies on 1.56% of the O sites, as a (001) film at 0% biaxial strain", "the polar phase's static permittivity normal to the film": {"r²SCAN+rVV10": 1.2, "r²SCAN": -0.1, "PBEsol": 0.3, "LDA": 1.6, "methods_agree_on_the_sign": "too close to tell"}, "the polar phase's e33, in C/m²": {"r²SCAN+rVV10": 0.46, "r²SCAN": 0.55, "PBEsol": 0.46, "LDA": 0.34, "methods_agree_on_the_sign": "yes"}, "the polar phase's d33 with its plane clamped, in pm/V": {"r²SCAN+rVV10": 1.42, "r²SCAN": 1.66, "PBEsol": 1.52, "LDA": 1.24, "methods_agree_on_the_sign": "yes"}, "the monoclinic phase's static permittivity normal to the film, with its long axis (when stress-free) along the film's normal and its twofold axis in the film's plane": {"r²SCAN+rVV10": -0.2, "r²SCAN": -0.5, "PBEsol": -0.3, "LDA": -0.1, "methods_agree_on_the_sign": "too close to tell"}}, "r²SCAN+rVV10_structure_of_the_polar_phase": {"cell_A": [[10.378, 0.0, 0.0], [0.0, 9.963, 0.0], [0.003, 0.053, 10.384]], "fractional_positions": {"Nd": "0.9908 0.9985 0.9922; 0.7552 0.5045 0.7472", "Zr": "0.9843 0.9898 0.5013; 0.0203 0.7534 0.7462; 0.0191 0.7586 0.2485; 0.9861 0.4886 0.9987; 0.9852 0.4876 0.4978; 0.0133 0.2606 0.7492; 0.0181 0.2623 0.2536; 0.7622 0.9822 0.7441; 0.7679 0.9935 0.2541; 0.7384 0.7671 0.0166; 0.7354 0.7608 0.4934; 0.7670 0.4893 0.2516; 0.7340 0.2592 0.0042; 0.7351 0.2554 0.4997; 0.4851 0.9920 0.9969; 0.4829 0.9933 0.4964; 0.4967 0.7632 0.7400; 0.5138 0.7596 0.2474; 0.4872 0.4879 0.0054; 0.4873 0.4865 0.5045; 0.5167 0.2532 0.7530; 0.5167 0.2589 0.2521; 0.2591 0.9920 0.7498; 0.2653 0.9921 0.2480; 0.2367 0.7555 0.9993; 0.2332 0.7579 0.4961; 0.2694 0.4852 0.7510; 0.2691 0.4905 0.2537; 0.2341 0.2633 0.0062; 0.2346 0.2577 0.5010", "O": "0.8569 0.8358 0.8662; 0.8804 0.8440 0.6217; 0.8716 0.8531 0.3749; 0.8764 0.8479 0.1325; 0.9484 0.5832 0.8137; 0.8204 0.5879 0.5411; 0.9392 0.5836 0.3045; 0.8079 0.5821 0.0431; 0.8742 0.3386 0.8797; 0.8811 0.3521 0.6226; 0.8685 0.3530 0.3756; 0.8823 0.3584 0.1283; 0.9296 0.0806 0.7860; 0.8088 0.0777 0.5583; 0.9356 0.0901 0.3210; 0.8084 0.0946 0.0819; 0.6160 0.8600 0.8714; 0.6253 0.8893 0.6222; 0.6162 0.8932 0.3743; 0.6298 0.9026 0.1262; 0.5859 0.6444 0.5952; 0.6870 0.6647 0.3107; 0.5695 0.6595 0.0703; 0.6138 0.3834 0.8814; 0.6267 0.3803 0.6207; 0.6210 0.3975 0.3755; 0.6321 0.3952 0.1287; 0.6776 0.1416 0.8315; 0.5669 0.1522 0.5747; 0.6811 0.1603 0.3230; 0.5598 0.1621 0.0716; 0.3642 0.8553 0.8716; 0.3768 0.8567 0.6181; 0.3665 0.8542 0.3705; 0.3864 0.8546 0.1199; 0.4590 0.5863 0.8237; 0.3283 0.5952 0.5773; 0.4373 0.5915 0.3274; 0.3210 0.5894 0.0732; 0.3690 0.3532 0.8762; 0.3827 0.3513 0.6266; 0.3717 0.3545 0.3786; 0.3814 0.3534 0.1290; 0.4307 0.0839 0.8164; 0.3148 0.0898 0.5710; 0.4339 0.0895 0.3199; 0.3164 0.0866 0.0661; 0.1236 0.8809 0.8636; 0.1316 0.8943 0.6197; 0.1181 0.8960 0.3739; 0.1414 0.8860 0.1284; 0.1973 0.6546 0.8169; 0.0712 0.6563 0.5662; 0.1861 0.6593 0.3201; 0.0635 0.6630 0.0622; 0.1221 0.3931 0.8770; 0.1343 0.3946 0.6279; 0.1220 0.3967 0.3770; 0.1342 0.4064 0.1283; 0.1733 0.1514 0.8328; 0.0651 0.1625 0.5660; 0.1874 0.1614 0.3225; 0.0743 0.1750 0.0851"}}, "run_times": ["one phase's search with PET-MAD, and its r²SCAN+rVV10 relaxations in our DFT code, 6 runs (95 atoms): 711 to 2,931 s each on 8 vCPUs (AMD EPYC).", "one phase's r²SCAN+rVV10 relaxations in our DFT code as a clamped film, with starts and steps from PET-MAD, 3 runs (95 atoms): 154 to 588 s each on 8 vCPUs (AMD EPYC, Intel Xeon).", "r²SCAN+rVV10 relaxations and responses to fields and strains, for 3 phases, in our DFT code (95 atoms): 4,626 s on 16 vCPUs (Intel Xeon).", "the phases relaxed again in r²SCAN, in our DFT code, with steps from PET-MAD (95 atoms): 299 s on 8 vCPUs (Intel Xeon).", "r²SCAN relaxations and responses to fields and strains, for 3 phases, in our DFT code (95 atoms): 1,621 s on 16 vCPUs (AMD EPYC).", "the phases relaxed again in PBEsol, in our DFT code, with steps from PET-MAD (95 atoms): 333 s on 8 vCPUs (Intel Xeon).", "PBEsol relaxations and responses to fields and strains, for 3 phases, in our DFT code (95 atoms): 980 s on 16 vCPUs (AMD EPYC).", "the phases relaxed again in LDA, in our DFT code, with steps from PET-MAD (95 atoms): 1,399 s on 8 vCPUs (Intel Xeon).", "LDA relaxations and responses to fields and strains, for 3 phases, in our DFT code (95 atoms): 2,660 s on 16 vCPUs (Intel Xeon).", "HSE06 single points in our DFT code, with a search for lower electronic states (95 atoms): 26 s on one H100."]}